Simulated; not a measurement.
{"formula": "NiRhIr2", "space_group": "I-4m2", "property": "Mössbauer parameters", "of": {"nucleus": "193Ir"}, "method": {"name": "r²SCAN", "program": "dft", "known_error": "These runs use the DFT code's usual PAW data, as the ground state did."}, "notes": ["The hyperfine field rests on the calculated magnetic order, leaves out its orbital and dipolar parts, which can be as large, and isn't given as a value. It has hardly been tested at this nucleus, and may be several times off.", "Spin–orbit coupling is left out, which can move the gradients at and beside Ir. In our tests it moved some heavy elements' by next to nothing, and Bi's in Bi₂Se₃ by over half.", "The gradients are those of the magnetic state, whose order, uneven filling of the orbitals or slight distortion can give a site a gradient or an asymmetry that the structure's symmetry forbids.", "The remaining notes are on the crystal's structure and ground state.", "r²SCAN can give a metal moments that are too large, or that the real one lacks, and can choose the wrong order."], "caution": "The crystal's structure or ground state is in some doubt; see the notes after the results.", "values": {"sites": {"Ir1": {"isomer_shift_mm_per_s": 0.48, "quadrupole_splitting_mm_per_s": -0.75, "Vzz_1e21_V_per_m2": -4.88, "asymmetry": 0, "Vzz_axis": "along c", "contact_hyperfine_field_T": null}, "Ir2": {"isomer_shift_mm_per_s": 0.57, "quadrupole_splitting_mm_per_s": 0.12, "Vzz_1e21_V_per_m2": 0.77, "asymmetry": 0, "Vzz_axis": "along c", "contact_hyperfine_field_T": null}}, "mean_isomer_shift_mm_per_s": 0.52}, "structure": {"cell": {"a": 3.753, "c": 7.534}, "sites": [["Ni", "2a", 0, 0, 0], ["Rh", "2c", 0, 0.5, 0.25], ["Ir", "2b", 0, 0, 0.5], ["Ir", "2d", 0, 0.5, 0.75]], "relaxed_in": "r²SCAN", "starting_structure": "a calculated one from the Alexandria database"}, "ground_state": {"method": "r²SCAN", "program": "dft", "energy_above_hull_meV_per_atom": 17, "magnetic_order": "ferromagnetic", "kind_of_order_is_decided_in_this_method": false}, "notes_on_the_results": {"notes": ["The parameters are for atoms at rest. Velocities are for the γ ray of 73 keV. The splitting has the sign of eQVzz, for the ground level's tabulated quadrupole moment Q of +751 mb (Stone, IAEA, INDC(NDS)-0833, 2021). A site's number counts its element's sites in the structure's order.", "At Ir1 the calculation gives a contact hyperfine field of −33.7 T, counted as positive along the crystal's net spin moment.", "At Ir2 the calculation gives a contact hyperfine field of −13.4 T, counted as positive along the crystal's net spin moment.", "By Löwdin's projections in the DFT code, Ir1's d orbitals hold 7.87 electrons, and dxy + dx²−y² − (dxz + dyz)/2 − dz² is +0.08, with z along the axis of Vzz; Ir2's d orbitals hold 7.90 electrons, and dxy + dx²−y² − (dxz + dyz)/2 − dz² is +0.02, with z along the axis of Vzz. These counts move charge from anions to cations, so they compare only between sites with like neighbours, and to about 0.03 electron. A positive imbalance makes Vzz more positive, but uneven p orbitals, which aren't counted, often outweigh it.", "The isomer shift is against Ir metal, from the density at the nucleus by a straight line that is fitted to the measured shifts of 7 sites. So few sites make the known error itself unsure, and five of them are complex ions, which we calculated in salts of our own choice.", "The remaining notes are on the crystal's structure and ground state.", "The magnetic order is undecided, since the lowest states are too close to rank with confidence."]}, "run_times": {"this_property": ["r²SCAN single point with electric field gradients (4 atoms, 21,296 k-points, spin-polarised): 1.8 min on 16 vCPUs (Intel Xeon).", "r²SCAN single point with electric field gradients on a coarser k-mesh as a check (4 atoms, 7,776 k-points, spin-polarised): 1.9 min on 4 vCPUs (Intel Xeon).", "r²SCAN single point (4 atoms, 4,800 k-points, spin-polarised): 2.8 min on 4 vCPUs (AMD EPYC).", "Together these used 47 vCPU-minutes."]}}